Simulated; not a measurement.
{"formula": "VCr2Ir5", "space_group": "Immm", "property": "Bader charges", "method": {"name": "r²SCAN, with Bader's analysis of the density", "program": "our DFT code", "known_error": "In our tests on over 100 crystals, our DFT code's and VASP's mean charges of an element differed by 0.01 e in the median, and by about 0.3 e at most, in perchlorates, where our DFT code's match a calculation with all the electrons."}, "notes": ["Sites are numbered by element in the order of the structure's list, and are given only where an element's atoms differ by 0.05 e or more.", "A Bader charge is not an oxidation state: in a salt it's usually smaller, and in an alloy it also counts how the atoms share the space.", "Our own script averages the atoms' charges, and gives any maximum of the density on a bond between two like atoms of a non-metal or metalloid to those atoms.", "Electrons between the atoms, as in an electride, count as an atom's unless the density has a maximum there.", "The values leave out spin–orbit coupling.", "The remaining notes are on the crystal's structure and ground state.", "r²SCAN puts the magnetic metals Cr, Fe and Co too low in energy beside many of their compounds, so one that has been made can seem unstable, most of all where that element is among its competing phases.", "r²SCAN can give a metal moments that are too large, or that the real one lacks, and can choose the wrong order."], "values": {"mean_charges_e": {"V": 1.31, "Cr": 0.99, "Ir": -0.66}, "charges_of_unlike_sites_e": {"Cr1": 1.05, "Cr2": 0.93, "Ir1": -0.43, "Ir2": -0.71}, "mean_basin_volumes_Å3": {"V": 8.8, "Cr": 9.4, "Ir": 16.4}}, "structure": {"cell": {"a": 5.41, "b": 5.426, "c": 7.484}, "sites": [["V", "2a", 0, 0, 0], ["Cr", "2c", 0.5, 0.5, 0], ["Cr", "2d", 0.5, 0, 0.5], ["Ir", "2b", 0, 0.5, 0.5], ["Ir", "8k", 0.25, 0.25, 0.25]], "relaxed_in": "r²SCAN", "starting_structure": "a calculated one from the Alexandria database"}, "ground_state": {"method": "r²SCAN", "program": "our DFT code", "energy_above_hull_meV_per_atom": 32, "magnetic_order": "ferrimagnetic"}, "run_times": {"this_property": ["Our DFT code, r²SCAN single point with Bader charges (8 atoms, 9×9×9 k-mesh, spin-polarised): 44 s on 16 vCPUs (Intel Xeon)."]}}